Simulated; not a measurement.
{"formula": "Li4Ba2SrP4", "space_group": "Immm", "property": "band gap", "method": {"name": "HSE06, without phonons or spin–orbit coupling, but for the values that name the coupling", "program": "dft", "known_error": "In our tests on 150 semiconductors to which it gave 1 to 4 eV, HSE06 missed the measured gap by 0.3 eV on average, and was up to about 1 eV too narrow in ionic ones."}, "notes": ["HSE06's band edges were sought on its k-mesh, at points where the ground state's bands lie at or near their edges, and where its own levels pointed to a narrower gap. So a place that symmetry doesn't fix is usually taken from those bands, and is only rough.", "Coordinates of k are in the reciprocal axes of the conventional cell."], "values": {"band_gap_eV": 1.09, "gap_type": "indirect", "valence_top_at": "zone-boundary point k = (0, 0, 1)", "conduction_bottom_at": "near k = (0, 0.49, 0.01)", "least_direct_gap_eV": 1.22, "least_direct_gap_at": "near k = (0, 0.47, 0.04)", "band_gap_with_spin_orbit_eV": 1.09}, "structure": {"cell": {"a": 4.605, "b": 6.803, "c": 15.103}, "sites": [["Li", "8l", 0, 0.1956, 0.1741], ["Ba", "4i", 0, 0, 0.3669], ["Sr", "2b", 0, 0.5, 0.5], ["P", "4g", 0, 0.3327, 0], ["P", "4j", 0.5, 0, 0.2075]], "relaxed_in": "r²SCAN", "starting_structure": "a calculated one from the Open Quantum Materials Database"}, "ground_state": {"method": "r²SCAN", "program": "dft", "energy_above_hull_meV_per_atom": 6, "band_gap_eV": 0.72, "magnetic_order": "none"}, "notes_on_the_results": {"notes": ["Spin–orbit coupling doesn't change the gap in r²SCAN on this structure, and so is taken not to change HSE06's."]}, "run_times": {"this_property": ["HSE06 single point with band energies (11 atoms, 72 k-points, bands at 4 k-points): 14 s on 16 vCPUs (Intel Xeon).", "r²SCAN+SOC single point with band energies (11 atoms, 64 k-points, with a search for the band edges over many further k-points): 13 s on 16 vCPUs (Intel Xeon).", "Together these used 7.2 vCPU-minutes.", "Of these, the runs added for a study of the band edges with spin–orbit coupling (methods run: r²SCAN+SOC) used 3.5 vCPU-minutes.", "A calculation may also rest on runs that weren't added for it."]}}